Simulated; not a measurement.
{"formula": "CrTe2", "space_group": "P-3m1", "property": "relaxed structure and ground state", "method": {"name": "LDA", "program": "dft", "in_general": "The crystal is relaxed with density functional theory in a plane-wave PAW code, using LDA, the local density approximation, with spin. DFT starts from a learned potential's guess (PET-MAD or PET-OMat) where that lies near the starting structure, and from the starting structure too where the guess goes far. A few collinear magnetic orders are tried wherever a moment survives, and the relaxation keeps the starting symmetry unless such an order lowers it. All this is at 0 K, for perfectly ordered crystals, without zero-point energy, spin–orbit coupling, a Hubbard U or long-range dispersion forces.", "caveats": ["The ground state's runs didn't search the filling of the open d or f shell, so a state of lower energy, perhaps with a gap, may have been missed.", "Its PAW files were made for PBE, and in tests two programs' LDA formation energies typically differed by 0.01 eV per atom, and by 0.02 in oxides."]}, "structure": {"cell": {"a": 3.704, "c": 5.901}, "sites": [["Cr", "1a", 0, 0, 0], ["Te", "2d", "1/3", "2/3", 0.2585]], "relaxed_in": "LDA", "starting_structure": "a calculated one from the Materials Project", "before_relaxation": {"space_group": "P-3m1", "cell": {"a": 3.863, "c": 6.2}, "sites": [["Cr", "1a", 0, 0, 0], ["Te", "2d", "1/3", "2/3", 0.2479]]}}, "values": {"volume_Å3_per_atom": 23.37, "density_g_per_cm3": 7.27, "formation_energy_eV_per_atom": -0.081, "band_gap_eV": 0.0, "magnetic_order": "ferromagnetic", "net_spin_moment_μB_per_formula_unit": 2.33, "largest_atomic_spin_moment_μB": 2.41}, "notes_on_the_results": {"notes": ["Relaxed CrTe₂: space group P-3m1, 3 atoms in the primitive cell, 23.37 Å³ per atom, 7.27 g/cm³", "Neighbours: Cr has 6 Te at 2.63 Å [CrTe₆ octahedron]. Te has 3 Cr at 2.63 Å. The shortest Cr–Cr distance is 3.70 Å.", "The strongest bonds, judged by their lengths, form layers, and the shortest contact between those is Te–Te at 3.56 Å.", "Formation energy: −0.081 eV per atom, from bcc Cr (space group Im-3m) and trigonal Te (space group P3_121).", "Magnetism: ferromagnetic, with a net moment of 2.33 μB per formula unit (μ₀M = 0.386 T). The moments within atomic spheres, whose radii are about 0.4 of each atom's shortest bond and so grow with it, are Cr 2.41, Te −0.10 μB.", "This is the lowest state found from eight collinear starts. On the structure relaxed from parallel spins, rougher runs with fewer k-points give the states these energies in meV per Cr, by the share of Cr–Cr pairs that are opposed: parallel, 0; none at 3.71 Å, half at 5.90 Å and none at 6.42 Å, +6.8; none at 3.71 Å, all at 5.90 Å and none at 6.42 Å, +27; 2/3 at 3.71 Å, none at 5.90 Å and 1/3 at 6.42 Å, +56. With each relaxed and with the full k-points, the best other state (2/3 at 3.71 Å, all at 5.90 Å and 1/3 at 6.42 Å) lies 7.4 meV per Cr higher. The best other state turns over less often than the simplest orders do, as with two layers up and two down, or unevenly, as with one spin in four. The lowest of those simplest orders lies at +27 meV per Cr with the full k-points. The list leaves out further states, from +59 up.", "Band gap (LDA): none, so it is a metal. The density of states at the Fermi level, averaged over about 0.1 eV, is 0.51 per eV per atom. Its spin polarisation is 58%, in favour of the majority spin."]}, "run_times": {"this_calculation": ["LDA single point, 10 runs: from 4 s (3 atoms, 144 k-points, spin-polarised) to 29 s (12 atoms, 144 k-points, spin-polarised, light settings) on 4 vCPUs, summing to 1.9 min.", "LDA relaxation (3 atoms, 600 k-points, spin-polarised, 7 steps): 14 s on 4 vCPUs (AMD EPYC).", "LDA relaxation, 8 runs (spin-polarised): from 9 s (6 atoms, 845 k-points, 4 steps) to 59 s (12 atoms, 336 k-points, 2 steps) on 16 vCPUs, summing to 3.1 min.", "LDA single point with band energies (3 atoms, 3,600 k-points, bands at 333 k-points, spin-polarised): 15 s on 4 vCPUs (AMD EPYC).", "Together these used 59 vCPU-minutes."]}}